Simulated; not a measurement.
{"formula": "K2SrTa2O7", "space_group": "I4/mmm", "property": "elastic stiffness", "method": {"name": "r²SCAN, from the stresses under strains of about 1% with the atoms relaxed, at 0 K", "program": "dft", "known_error": "In our tests of r²SCAN on semiconductors and insulators without moments, the bulk modulus was typically 6% from the measured one (167 crystals), and the shear modulus 4%, mostly too high (57)."}, "notes": ["The constants are the independent ones, in Voigt's notation, with x along a and y in the plane of a and b.", "The first three moduli are a polycrystal's, as Hill's means of Reuss's and Voigt's bounds, and they give the sound speeds and the Debye temperature. The hydrostatic bulk modulus is a single crystal's, in the limit of zero pressure. The minimum conductivity is Cahill's estimate of what vibrations alone would carry in the same solid fully disordered, at high temperature, and isn't the crystal's.", "An elastically stable crystal can still have unstable vibrations.", "The values leave out spin–orbit coupling.", "The remaining notes are on the crystal's structure and ground state.", "The gap in r²SCAN is typically 20 to 30% too narrow, by our tests."], "caution": "Some of these results are doubtful; see the notes after them.", "values": {"bulk_modulus_GPa": 111, "shear_modulus_GPa": 61.1, "young_modulus_GPa": 155, "poisson_ratio": 0.27, "elastically_stable": true, "elastic_constants_GPa": {"C11": 309, "C12": 55.5, "C13": 46.7, "C33": 145, "C44": 32.5, "C66": 81.3}, "density_g_per_cm3": 6.16, "hydrostatic_bulk_modulus_GPa": 104, "bulk_modulus_bounds_GPa": [104, 118], "shear_modulus_bounds_GPa": [51.9, 70.2], "universal_anisotropy_index": 1.9, "bulk_over_shear_modulus": 1.81, "young_moduli_along_x_y_z_GPa": [289, 289, 133], "linear_compressibilities_along_x_y_z_per_TPa": [2.02, 2.02, 5.61], "longitudinal_sound_speed_km_per_s": 5.58, "transverse_sound_speed_km_per_s": 3.15, "mean_sound_speed_km_per_s": 3.5, "debye_temperature_K": 429, "minimum_lattice_thermal_conductivity_W_per_m_K": 1.1}, "structure": {"cell": {"a": 3.979, "c": 21.774}, "sites": [["K", "4e", 0, 0, 0.1932], ["Sr", "2a", 0, 0, 0], ["Ta", "4e", 0, 0, 0.4033], ["O", "2b", 0, 0, 0.5], ["O", "4e", 0, 0, 0.3183], ["O", "8g", 0, 0.5, 0.0877]], "relaxed_in": "r²SCAN", "starting_structure": "a measured one from the Crystallography Open Database"}, "ground_state": {"method": "r²SCAN", "program": "dft", "energy_above_hull_meV_per_atom": 0, "magnetic_order": "none"}, "notes_on_the_results": {"notes": ["The crystal is so anisotropic that its polycrystal's shear modulus, and what follows from that, is only a rough guide."]}, "run_times": {"this_property": ["r²SCAN relaxation in a fixed cell for the elastic constants, 5 runs (12 atoms, 100 k-points): from 10 s (1 step) to 48 s (6 steps) on 4 vCPUs, summing to 2.0 min."]}}